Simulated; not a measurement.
{"formula": "NiMn3Am4O12", "space_group": "P-1", "property": "magnetic ground state among collinear orders", "method": {"name": "r²SCAN+U (U = 2.4 eV on Ni and 1.7 eV on Mn)", "program": "dft", "known_error": "On oxides and halides with a U in our tests, it told rightly whether a magnet has a net moment or is an antiferromagnet in 158 of 184, missed measured ordered moments by 0.3 μB on average, and gave an order to 10 of 11 that really have none."}, "notes": ["The moments are spins alone, and a site's is that within a sphere whose radius is about 0.4 of its atom's shortest bond.", "A label such as Mn1 counts that element's sites, in the structure's order.", "The values with spin–orbit coupling rest on a further run, with no atom moved and the spins started along c. All the others leave it out.", "The polarisation is averaged over about 0.1 eV.", "Moments that are too large can reverse the polarisation's sign, as they do in iron.", "Nearly all the compounds of Am from which the hull is built are copies of like elements' compounds, so a missing competing phase is likelier than usual.", "A partly filled 5f shell has several states in r²SCAN, and a calculation can end in one that is up to 0.1 eV per atom above the lowest, with another gap and another ranking of the magnetic orders. In our tests against measurement, r²SCAN bound trivalent americium too weakly, by about 0.8 eV for each Am atom, and tetravalent by 0.4. So it can make americium divalent where it really isn't.", "The moments on americium are the spins alone, without the orbital moment. In trivalent americium, the usual kind, the orbital moment cancels the spin, so americium may really have no moment."], "caution": "Some of these results are doubtful; see the notes after them.", "values": {"magnetic_order": "ferrimagnetic", "kind_of_order_is_decided_in_this_method": true, "net_moment_μB_per_formula_unit": 10.99, "magnetisation_T": 0.55, "site_moments_μB": {"Ni": -1.64, "Mn1": -3.31, "Mn2": -2.78, "Mn3": -3.31, "Am1": 5.42, "Am2": 5.43, "O1": -0.05, "O2": -0.06, "O3": -0.06, "O4": -0.04, "O5": -0.06, "O6": -0.04}, "spin_polarisation_at_fermi_level_percent": 41, "with_spin_orbit": {"sizes_of_spin_moments_μB": {"Ni": 1.64, "Mn": {"from": 2.79, "to": 3.33}, "Am": 5.24}, "net_spin_moment_μB_per_formula_unit": 10.21}, "without_it_on_the_same_k_points": {"sizes_of_spin_moments_μB": {"Ni": 1.64, "Mn": {"from": 2.78, "to": 3.32}, "Am": 5.43}, "net_spin_moment_μB_per_formula_unit": 10.98}, "list_of_orders": [{"order": "the ground state's order (spins opposed in all of the Am1–Ni pairs at 3.16 Å, all of the Am2–Mn2 pairs at 3.19 Å, none of the Am1–Am2 pairs at 5.20 Å, none at 5.24 Å and none at 5.29 Å)", "energy_meV_per_magnetic_atom": -4.6}, {"order": "spins opposed in all of the Am1–Ni pairs at 3.16 Å, half of the Am2–Mn2 pairs at 3.19 Å, half of the Am1–Am2 pairs at 5.20 Å, half at 5.24 Å and half at 5.29 Å", "energy_meV_per_magnetic_atom": -0.5}, {"order": "spins opposed in half of the Am1–Ni pairs at 3.16 Å, half of the Am2–Mn2 pairs at 3.19 Å, none of the Am1–Am2 pairs at 5.20 Å, none at 5.24 Å and none at 5.29 Å", "energy_meV_per_magnetic_atom": -0.1}, {"order": "parallel spins", "energy_meV_per_magnetic_atom": 0}, {"order": "Mn opposed to Ni and Am (spins opposed in none of the Am1–Ni pairs at 3.16 Å, all of the Am2–Mn2 pairs at 3.19 Å, none of the Am1–Am2 pairs at 5.20 Å, none at 5.24 Å and none at 5.29 Å)", "energy_meV_per_magnetic_atom": 15.5}, {"order": "Mn and Am opposed to Ni (spins opposed in all of the Am1–Ni pairs at 3.16 Å, none of the Am2–Mn2 pairs at 3.19 Å, none of the Am1–Am2 pairs at 5.20 Å, none at 5.24 Å and none at 5.29 Å)", "energy_meV_per_magnetic_atom": 17.7}]}, "structure": {"cell": {"a": 5.387, "b": 5.542, "c": 7.739, "alpha": 89.9, "beta": 90.42, "gamma": 90.7}, "sites": [["Ni", "1a", 0, 0, 0], ["Mn", "1b", 0, 0, 0.5], ["Mn", "1e", 0.5, 0.5, 0], ["Mn", "1h", 0.5, 0.5, 0.5], ["Am", "2i", 0.0058, 0.4513, 0.2468], ["Am", "2i", 0.4966, 0.9556, 0.2482], ["O", "2i", 0.0716, 0.9832, 0.7437], ["O", "2i", 0.205, 0.6865, 0.0336], ["O", "2i", 0.2054, 0.6789, 0.4628], ["O", "2i", 0.3046, 0.1872, 0.4647], ["O", "2i", 0.315, 0.2051, 0.0363], ["O", "2i", 0.4247, 0.4812, 0.7584]], "relaxed_in": "r²SCAN+U (U = 2.4 eV on Ni and 1.7 eV on Mn)", "starting_structure": "a guess, made by putting other elements into another crystal's structure, with its cell estimated from like compounds, by learned potentials and a fit to DFT's volumes"}, "ground_state": {"method": "r²SCAN+U", "program": "dft", "energy_above_hull_meV_per_atom": 34}, "notes_on_the_results": {"notes": ["By their coarse meshes of k-points, the list's energies can be several meV off.", "One spin's valence bands overlap the other's conduction bands, or nearly do, so the crystal isn't a half-metal. For that and for its polarisation, the Fermi level is found with no smearing, since smearing would put it beyond both of those edges.", "The lowest calculated mixture of competing phases rests on the fitted energy of Ni, with which that metal's compounds are usually off by 0.1 eV for each of its atoms, and seldom by over 0.3. Alloys and other metal-rich compounds of Ni are left out in r²SCAN+U, and one of them might lower the mixture.", "Spins are opposed in all of the Am1–Ni pairs at 3.15 Å and in all of the Am1–Mn1 pairs at 3.17 Å. The pairs that O bridges at over 140° are Mn–O–Mn at 3.84 to 3.89 Å (149 to 156°), all parallel; Mn–O–Ni at 3.84 to 3.89 Å (150 to 157°), all parallel; and Am–O–Am at 5.18 to 5.39 Å (157 to 165°), all parallel.", "This is the lowest state found from 65 collinear starts. The list's distances and energies, per Ni or Mn or Am atom, are from rougher runs with fewer k-points, on the structure relaxed from parallel spins. With the two compared states relaxed and with the full k-points, this state lies 7.1 meV per Ni or Mn or Am atom below parallel spins. The list leaves out further states, from +0.1 up.", "The electrons with a U may settle in several states, and this is the lowest that a search found in this cell.", "It isn't a half-metal: the majority spin has a gap of 0.29 eV, but the bands that touch have opposite spins. r²SCAN puts the filled 5f levels of americium too high and the empty ones too low, which can close a gap, and then makes its magnetic order and spin polarisation unreliable.", "In r²SCAN+U, opposed spins were also started from a structure in which octahedra of Mn had been given a Jahn–Teller distortion. Of those five starts, the lowest that still had large spins opposed to each other relaxes to a state that is ferrimagnetic, and lies 17 meV per Ni or Mn or Am atom above the ground state.", "r²SCAN+U can leave a compound of trivalent Mn without a gap, and in another magnetic order, where the real one is an insulating antiferromagnet.", "The crystal comes out as a metal with its U, which suits insulators: a U favours moments, and an order of charges or orbitals that would open a gap can be missed."]}}